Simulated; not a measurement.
{"formula": "CrAs", "space_group": "Pnma", "property": "relaxed structure and ground state", "method": {"name": "RPBE", "program": "dft", "in_general": "The crystal is relaxed with density functional theory in a plane-wave PAW code, using RPBE, a GGA functional, with spin. DFT starts from a learned potential's guess (PET-MAD or PET-OMat) where that lies near the starting structure, and from the starting structure too where the guess goes far. A few collinear magnetic orders are tried wherever a moment survives, and the relaxation keeps the starting symmetry unless such an order lowers it. All this is at 0 K, for perfectly ordered crystals, without zero-point energy, spin–orbit coupling, a Hubbard U or long-range dispersion forces."}, "caution": "Some of these results are doubtful; see the notes after them.", "structure": {"cell": {"a": 5.679, "b": 3.696, "c": 6.251}, "sites": [["Cr", "4c", 0.0046, 0.25, 0.216], ["As", "4c", 0.2133, 0.25, 0.5862]], "relaxed_in": "RPBE", "starting_structure": "a measured one from the Crystallography Open Database", "before_relaxation": {"space_group": "Pnma", "cell": {"a": 5.741, "b": 3.486, "c": 6.222}, "sites": [["Cr", "4c", 0.01, 0.25, 0.19], ["As", "4c", 0.2, 0.25, 0.58]]}}, "values": {"volume_Å3_per_atom": 16.4, "density_g_per_cm3": 6.42, "formation_energy_eV_per_atom": -0.181, "band_gap_eV": 0.0, "magnetic_order": "antiferromagnetic", "net_spin_moment_μB_per_formula_unit": 0.0, "largest_atomic_spin_moment_μB": 2.51}, "measured": ["Measured at an unlisted temperature: a = 5.741 Å, b = 3.486 Å and c = 6.222 Å (Wyckoff, Crystal Structures, volume 1, 1963; COD 9008929). The relaxed volume is 5.4% larger. In the measured cell, the relaxed fractional coordinates put every atom within 0.17 Å of its measured place."], "notes_on_the_results": {"notes": ["Relaxed CrAs: space group Pnma, 8 atoms in the primitive cell, 16.40 Å³ per atom, 6.42 g/cm³", "Neighbours: Cr has 6 As at 2.51 to 2.60 Å and 2 Cr at 2.87 Å [CrAs₆ octahedron, angles 78 to 100°]. As has 6 Cr at 2.51 to 2.60 Å.", "Formation energy: −0.181 eV per atom, from antiferromagnetic bcc Cr (space group Im-3m) and grey As (space group R-3m).", "Magnetism: antiferromagnetic, with no net moment. Spins are opposed in half of the Cr–Cr pairs at 2.87 Å and in all at 3.27 Å. The spins form (101) layers 1.8 to 2.4 Å apart, two up and two down. The moments within atomic spheres, whose radii are about 0.4 of each atom's shortest bond and so grow with it, are Cr ±2.51 and ±2.43; As ±0.07 μB.", "This is the lowest state found from 15 collinear starts. On the structure relaxed from parallel spins, rougher runs with fewer k-points give the states these energies in meV per Cr, by the share of Cr–Cr pairs that are opposed: this order (half at 2.89 Å, all at 3.32 Å and all at 5.73 Å), −24; half at 2.89 Å, all at 3.32 Å and none at 5.73 Å, −19.9; all at 2.89 Å, all at 3.32 Å and none at 5.73 Å, −1.5; parallel, 0. With each relaxed and with the full k-points, this state lies 38 meV per Cr below parallel spins. The list leaves out further states, from +32 up.", "By our own fit to the orders' energies, the couplings compete. So a non-collinear order, which this search leaves out, may be lower.", "This order strains the crystal by up to 0.3% and shifts atoms by up to 0.04 Å, which is averaged out in the structure above.", "Band gap (RPBE): none, so it is a metal. The density of states at the Fermi level, averaged over about 0.1 eV, is 0.57 per eV per atom."], "on_the_method": {"caveats": ["By our own fit to the orders' energies, the couplings compete. So a non-collinear order, which this search leaves out, may be lower."]}}, "run_times": {"this_calculation": ["RPBE single point, 16 runs: from 7 s (8 atoms, 90 k-points, spin-polarised) to 34 s (8 atoms, 700 k-points, spin-polarised) on 4 vCPUs, summing to 4.3 min.", "RPBE single point, 7 runs (16 atoms, spin-polarised): from 6 s (120 k-points, light settings) to 18 s (350 k-points) on 16 vCPUs, summing to 60 s.", "RPBE relaxation, 4 runs (spin-polarised): from 15 s (16 atoms, 150 k-points, 7 steps) to 56 s (8 atoms, 320 k-points, 7 steps) on 16 vCPUs, summing to 2.0 min.", "RPBE single point with band energies (16 atoms, 350 k-points, bands at 258 k-points, spin-polarised): 55 s on 16 vCPUs (Intel Xeon).", "Together these used 79 vCPU-minutes."]}}